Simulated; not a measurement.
{"formula": "Sc12Ni5Bi", "space_group": "Immm", "property": "electric field gradients and quadrupole couplings", "method": {"name": "r²SCAN", "program": "our DFT code", "known_error": "In our tests on 74 crystals, none a known magnet or with a U, 83 quadrupole couplings lay typically 10% from the measured ones, but small ones can be far off, and in four salts with nearly degenerate d orbitals Fe's Mössbauer splittings were mostly 1.6 to 3 times too large."}, "notes": ["The gradients are for atoms at rest. Vzz is the tensor's principal value of largest size. A coupling is the size of eQVzz/h, for the isotope's tabulated quadrupole moment Q (Stone, IAEA, INDC(NDS)-0833, 2021, and for Bi arXiv:2503.19488). A site's number counts its element's sites in the structure's order. The gradients are calculated with harder PAW data than usual, which can change the gradients at elements other than Bi by about a tenth.", "Spin–orbit coupling is left out, which can move the gradients at and beside Bi. In our tests it moved some heavy elements' by next to nothing, and Bi's in Bi₂Se₃ by over half.", "The gradients are those of the magnetic state, whose order, uneven filling of the orbitals or slight distortion can give a site a gradient or an asymmetry that the structure's symmetry forbids. Where it makes a site's atoms differ, the largest is given. An NQR line leaves out the hyperfine field of that order, which would split it.", "The remaining notes are on the crystal's structure and ground state.", "r²SCAN can give a metal moments that are too large, or that the real one lacks, and can choose the wrong order."], "caution": "Some of these results are doubtful; see the notes after them.", "values": {"sites": {"Sc1": {"Vzz_1e21_V_per_m2": -2.31, "asymmetry": 0.18, "isotope": "45Sc", "quadrupole_coupling_size_MHz": 12.3, "highest_NQR_line_MHz": 2.63}, "Sc2": {"Vzz_1e21_V_per_m2": 1.15, "asymmetry": 0.61, "isotope": "45Sc", "quadrupole_coupling_size_MHz": 6.1, "highest_NQR_line_MHz": 1.26}, "Sc3": {"Vzz_1e21_V_per_m2": -3.92, "asymmetry": 0.56, "isotope": "45Sc", "quadrupole_coupling_size_MHz": 20.9, "highest_NQR_line_MHz": 4.33}, "Ni1": {"Vzz_1e21_V_per_m2": -3.7, "asymmetry": 0.76, "isotope": "61Ni", "quadrupole_coupling_size_MHz": 14.5, "highest_NQR_line_MHz": 7.93}, "Ni2": {"Vzz_1e21_V_per_m2": 10.3, "asymmetry": 0.68, "isotope": "61Ni", "quadrupole_coupling_size_MHz": 40.2, "highest_NQR_line_MHz": 21.6}, "Ni3": {"Vzz_1e21_V_per_m2": -6.92, "asymmetry": 0.82, "isotope": "61Ni", "quadrupole_coupling_size_MHz": 27.1, "highest_NQR_line_MHz": 15.0}, "Bi": {"Vzz_1e21_V_per_m2": 12.5, "asymmetry": 0.07, "Vzz_axis": "along b", "isotope": "209Bi", "quadrupole_coupling_size_MHz": 128, "highest_NQR_line_MHz": 21.3}}}, "structure": {"cell": {"a": 8.753, "b": 8.858, "c": 9.264}, "sites": [["Sc", "8l", 0, 0.199, 0.2125], ["Sc", "8m", 0.3031, 0, 0.3197], ["Sc", "8n", 0.2876, 0.1792, 0], ["Ni", "2a", 0, 0, 0], ["Ni", "4g", 0, 0.3603, 0], ["Ni", "4j", 0.5, 0, 0.129], ["Bi", "2c", 0.5, 0.5, 0]], "relaxed_in": "r²SCAN", "starting_structure": "a calculated one from the Alexandria database"}, "ground_state": {"method": "r²SCAN", "program": "our DFT code", "energy_above_hull_meV_per_atom": 0, "magnetic_order": "ferromagnetic", "kind_of_order_is_decided_in_this_method": false}, "notes_on_the_results": {"notes": ["By Löwdin's projections, Bi's p orbital along the axis of Vzz holds 1.39 electrons, and the two across it 1.39 each on average. These counts move charge from anions to cations, so they compare only between sites with like neighbours, and to about 0.03 electron. In our tests an imbalance of under 0.2 electron followed the gradient poorly.", "The gradient at Ni1, Ni2 and Ni3 is less sure than the known error says. In our repeats of gradients over 0.3 × 10²¹ V/m² that passed our other checks, our DFT code's and VASP's sizes differed by over a quarter at 17 of 48 sites of Ni and 12 of 44 of Ir, against 4% of all others.", "At Sc1, Sc2, Sc3, Ni1, Ni2 and Ni3, a coarser mesh of k-points may change the gradient by up to a quarter, or by 0.04 × 10²¹ V/m² where it is small.", "Where the asymmetry is near 1, Vzz's sign and axis say little.", "The remaining notes are on the crystal's structure and ground state.", "The magnetic order is undecided, since the lowest states are too close to rank with confidence."]}, "run_times": {"this_property": ["Our DFT code, r²SCAN single point with electric field gradients, 2 runs (18 atoms, spin-polarised, 800 eV cutoff): 3.5 min (256 k-points) and 4.0 min (500 k-points) on 16 vCPUs.", "Our DFT code, r²SCAN single point (18 atoms, 256 k-points, spin-polarised): 3.7 min on 16 vCPUs (Intel Xeon).", "Together these used 3.0 vCPU-hours."]}}